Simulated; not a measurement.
{"defect": "interstitial O", "place": "1.5 Å into the Ge from interface 2, the lower (001) face of Ge under Al₂O₃", "stack": "Al₂O₃ on Ge(001)", "series": ["interstitial O in a stack of Al₂O₃ on Ge(001), by its depth at interface 2, the lower (001) face of Ge under Al₂O₃"], "model": "The clean cell has 242 atoms and is 11.4 × 11.4 Å in the plane. It repeats 17 Å of Ge and 13 Å of amorphous Al₂O₃, with no vacuum. The cell is a periodic stack of 17 Å of Ge(001), at its own r²SCAN lattice in the plane, and 13 Å of amorphous Al₂O₃, of about 3.1 g/cm³. The channel's two faces have 25 Ge–O and 4 Ge–H bonds, and 2 Ge–Ge between their own atoms. The film has just enough oxygen to close every shell. The learned potentials NEP89 and PET-MAD melted the film and cooled it over about 140 ps, with restraints that kept the faces' chosen bonds, the layers and a small dipole, and kept it from crystallising. It was chosen from several such quenches for a clean gap and a weak field in the channel, in r²SCAN. r²SCAN made and undid 12 defects in it, to let it settle, and relaxed its atoms and its period. A real interface has many local structures, and this is only one model. ", "method": "Plane-wave PAW DFT in our DFT code, with waves that fade out about a cutoff of 510 eV and end at 561, the one k-point (¼, ¼, ¼) and 0.01 eV of Gaussian smearing. The meta-GGA r²SCAN and the screened hybrid HSE06 each relaxed all the atoms, at a fixed lattice. The learned potential PET-MAD, which knows no charge, relaxed 74 starts near this site and proposed 32 forms. Rough neutral single points, and then the relaxed states' orbitals, suggested which charges could be stable with the Fermi level between about -1.6 and 2.5 eV on HSE06's scale below. No charge past ±4 was tried, nor past ±2 in a cell that differs from the clean one only by an O atom or an added H. r²SCAN relaxed the likeliest forms, and some that were built by rule, with the charge +1, 0, −1 or −2. In each charge that it held, it also relaxed any new form among the lowest two that another learned potential found from those forms and 32 or more distortions. That search had two rounds, whose starts and forms are counted together, repeats included. The second had more and other distortions, and handed up to twice as many forms to r²SCAN. HSE06 relaxed the lowest of them and further starts, with the charge +1, 0, −1 or −2. Each charge's lowest state was then solved again, in every functional, with a free spin and a search for lower electronic states. A charge counts only if it stays at the defect. Its periodic images are removed by this study's own solution of Komsa and Pasquarello's model, with a Gaussian charge and a fitted dipole between layers of calculated permittivity, lined up at the far atoms. As a check, HSE06 relaxed each state again in a cell of twice the area, without that search. A layer's band edges are calculated apart, in the same functional on a k-mesh, and lined up by the potential at its inner atoms. They are the bulk material's, and lack a thin layer's confinement, though a monolayer's are those of the lone sheet. A crystal's have r²SCAN's shift from spin–orbit coupling, which nothing else has, and a glass's lie in the tails of its bands. No energy has vibrations or temperature.", "known_errors": "Against 10 measured levels of dangling bonds at Si and SiC under SiO₂, HSE06 was 0.58 eV off on average (28% of the gap). That failed our check, as it did no better between like cases than predicting no change. On Si its +1/0 levels were on average 0.31 eV too low (28%), and its 0/−1 levels 0.13 eV too high (12%). On SiC those of a C adatom over a second-layer C, which may not be the measured centre, were 2.01 eV too high (62%). Against 46 measured levels of main-group defects in bulk crystals, placed in the middle of such stacks' channels, HSE06 gave a value for 43, and was 0.13 eV off on average (7% of the gap). That missed our marks, but beat predicting no change between like cases. Against 24 measured levels of transition metals placed likewise, HSE06 was 0.18 eV off on average (13% of the gap). That passed our check. Against 9 measured levels in insulators, which are less surely assigned, HSE06 gave a value for 7, and was 0.54 eV off on average (8% of the insulator's calculated gap), mostly too low. That missed our marks, but beat predicting no change between like cases. Against 36 measured valence offsets at insulators, HSE06 was 0.73 eV off on average (36% of their size), mostly too low. That missed our marks, but beat predicting no change between like cases. HSE06's isotropic hyperfine couplings were a median of 22% from 9 measured ones. That missed our marks, but beat predicting no change between like cases. This stack's HSE06 barrier for holes from Ge into amorphous Al₂O₃, as a mean over its interfaces, is 0.90 eV (28%) under one laboratory's measurement. A 4×4 k-mesh moved r²SCAN's formation energies of seven defects by up to 0.03 eV (about 1%) in a stack on Si that is 12 Å wide, and a Si vacancy's by 0.18 eV (about 5%) in one of 11 Å. The search for forms had one round unless the method says two, and it can miss a lower one, above all in a glass. After one round, a harder search put some charge over 0.1 eV lower in r²SCAN in 18 of 70 random defects, by 0.55 eV on average (19% of those formation energies) and up to 1.3. After two, a third round did so in 8 of 50 others, by 0.47 eV on average (23% of those formation energies) and up to 1.0. A state with fewer than two unpaired electrons had our DFT code's light search for lower electronic states, and its standard one lowered none of 180 such states. In 139 defects, VASP's r²SCAN levels on the same structures differed by 0.02 eV on average (0.8% of the first layer's HSE06 gap).", "notes": ["A cell of twice the area moves HSE06's energy of charge 0 by +0.23 eV and −1 by +0.19 eV, so the values aren't converged to better than that.", "At a level outside the gap of Ge, one of the two charges would in time give its carrier to those bands. It stays at the defect here, since this thin cell's gap is wider or its own atoms hold it."], "conventions": "Edges, levels and orbitals count from each functional's own valence edge of Ge, where that layer comes nearest to the defect. A formation energy has the Fermi level there, and exchanges atoms with O₂ molecules. Atoms keep their numbers in the clean stack. The near atoms' places count from the defect's centre, with z across the layers. Each is at its periodic image nearest that, so a bond may cross the cell's edge. An IAO charge is an atom's charge in our DFT code's intrinsic atomic orbitals. A distortion includes any shift of whole layers against each other, which so small a cell can exaggerate.", "band_edges_eV": {"HSE06": {"Ge": {"valence": 0.0, "conduction": 0.67}, "amorphous Al₂O₃": {"valence": -2.25, "conduction": 3.18}}, "HISS": {"Ge": {"valence": 0.0, "conduction": 0.93}, "amorphous Al₂O₃": {"valence": -2.69, "conduction": 3.81}}, "TASK": {"Ge": {"valence": 0.0, "conduction": 0.73}, "amorphous Al₂O₃": {"valence": -1.77, "conduction": 4.34}}, "r²SCAN": {"Ge": {"valence": 0.0, "conduction": 0.26}, "amorphous Al₂O₃": {"valence": -1.65, "conduction": 2.73}}, "G₀W₀ from HSE06, in the bulk crystal, on HSE06's scale, with no like correction to the defect's levels": {"known_error": "G₀W₀'s edges aren't shown to be better than the hybrids'.", "Ge": {"valence": -0.51, "conduction": 0.27}}}, "lowest held charges as the Fermi level rises through the gap of Ge": {"HSE06": ["0"], "HISS": ["0"], "TASK": ["0"], "r²SCAN": ["0"]}, "charge_transition_levels": [{"charges": "0/−1", "eV": {"HSE06": 1.24, "HISS": 1.58, "TASK": 1.25, "r²SCAN": 0.94}, "against Ge": {"over the conduction edge": ["HSE06", "HISS", "TASK", "r²SCAN"]}, "in_HSE06": {"both_charges_can_be_the_lowest": false, "mass_weighted_distortion_angstrom_root_u": 12.4, "note": "The two charges differ in their bonds, so the distortion and any relaxation energy include that rebonding, which may have a barrier.", "from the edges of Ge, eV": {"over_valence": 1.24, "under_conduction": -0.58}, "from the edges of amorphous Al₂O₃, eV": {"over_valence": 3.5, "under_conduction": 1.94}, "at the fixed atoms of charge −1": {"vertical_level_eV": -0.12, "relaxation_energy_eV": 1.36}, "eV in a cell of twice the area": 1.21}}, {"charges": "0/−2", "eV": {"HSE06": 0.9, "HISS": 1.2, "TASK": 0.89, "r²SCAN": 0.65}, "against Ge": {"over the conduction edge": ["HSE06", "HISS", "TASK", "r²SCAN"]}, "in_HSE06": {"both_charges_can_be_the_lowest": true, "mass_weighted_distortion_angstrom_root_u": 14.4, "note": "The two charges differ in their bonds, so the distortion and any relaxation energy include that rebonding, which may have a barrier.", "from the edges of Ge, eV": {"over_valence": 0.9, "under_conduction": -0.24}, "from the edges of amorphous Al₂O₃, eV": {"over_valence": 3.16, "under_conduction": 2.28}, "eV in a cell of twice the area": 0.86}}, {"charges": "−1/−2", "eV": {"HSE06": 0.56, "HISS": 0.81, "TASK": 0.52, "r²SCAN": 0.36}, "against Ge": {"in the gap": ["HSE06", "HISS", "TASK"], "over the conduction edge": ["r²SCAN"]}, "in_HSE06": {"both_charges_can_be_the_lowest": false, "mass_weighted_distortion_angstrom_root_u": 3.6, "from the edges of Ge, eV": {"over_valence": 0.56, "under_conduction": 0.1}, "from the edges of amorphous Al₂O₃, eV": {"over_valence": 2.82, "under_conduction": 2.62}, "at the fixed atoms of charge −2": {"vertical_level_eV": 0.17, "relaxation_energy_eV": 0.39}, "eV in a cell of twice the area": 0.51}}], "U = E(q+1) + E(q−1) − 2E(q), in eV, by q": {"−1": {"HSE06": -0.68, "HISS": -0.76, "TASK": -0.73, "r²SCAN": -0.58}}, "charge_states": [{"charge": "0", "formation_energy_eV": {"HSE06": -2.29, "HISS": -2.49, "r²SCAN": -2.48}, "in_HSE06": {"net_spin_moment_mu_B": 0, "atoms": [{"atom": "O243", "bonds_angstrom": {"Ge1": 1.744, "Ge10": 1.798}, "bond_angles_degrees": [135.0], "iao_charge": -0.84}, {"atom": "Ge1", "bonds_angstrom": {"O111": 1.732, "O243": 1.744, "O108": 1.871, "Ge9": 2.462}, "bond_angles_degrees": [91.4, 99.0, 103.3, 105.3, 117.6, 132.6], "iao_charge": 1.23, "iao_charge_in_the_clean_stack": 0.87}, {"atom": "Ge10", "bonds_angstrom": {"O243": 1.798, "Ge18": 2.415, "Ge4": 2.454, "Ge19": 2.538}, "bond_angles_degrees": [82.6, 108.4, 112.3, 112.5, 112.7, 121.6], "iao_charge": 0.41, "iao_charge_in_the_clean_stack": -0.06}], "new_bonds_angstrom": {"Ge1–O243": 1.74, "Ge10–O243": 1.8}, "broken_bonds_angstrom": {"Ge1–Ge10": 3.27}, "largest_move_of_a_host_atom_angstrom": {"within 5 Å": 0.47, "beyond": 0.17}, "included_correction_for_periodic_images_eV": 0.0, "near_atoms_angstrom": {"O243": [0.0, 0.0, 0.0], "Ge1": [-1.06, 0.53, -1.27], "Ge10": [0.67, -1.59, 0.52], "O108": [0.08, 1.75, -2.12], "O111": [-1.14, -0.79, -2.39], "Ge18": [1.94, -0.21, 2.03], "Ge9": [-2.67, 1.43, 0.36], "Ge2": [1.55, 2.49, -1.11], "Ge17": [-1.05, 2.55, 1.87], "Ge13": [3.13, 1.18, 0.35], "Ge26": [0.36, 1.17, 3.3], "Ge4": [2.21, -2.54, -1.14], "Ge19": [-1.05, -3.02, 1.71], "Al159": [-1.65, -2.45, -2.39], "Ge12": [0.24, 4.01, 0.37], "O173": [-0.5, -3.58, -1.94], "O110": [3.51, -1.43, -1.69]}}, "change of HSE06's formation energy in a cell of twice the area, eV": 0.23, "higher_forms_without_the_electronic_search": {"r²SCAN": [{"eV_higher": 0.21, "net_spin_moment_mu_B": 0, "new_bonds_angstrom": {"Ge4–O243": 1.76, "Ge15–O243": 1.76}, "broken_bonds_angstrom": {"Ge4–Ge15": 3.31}}, {"eV_higher": 0.3, "net_spin_moment_mu_B": 0, "new_bonds_angstrom": {"Ge10–O243": 1.81, "Ge19–O243": 1.8}, "broken_bonds_angstrom": {"Ge10–Ge19": 3.33}}, {"eV_higher": 0.65, "net_spin_moment_mu_B": 0, "new_bonds_angstrom": {"Ge19–O243": 1.77, "Ge28–O243": 1.78}, "broken_bonds_angstrom": {"Ge19–Ge28": 3.35}}, {"eV_higher": 0.71, "net_spin_moment_mu_B": 0, "new_bonds_angstrom": {"Ge11–O243": 1.8, "Ge19–O243": 1.79}, "broken_bonds_angstrom": {"Ge11–Ge19": 3.28}}, {"eV_higher": 0.98, "net_spin_moment_mu_B": 0, "new_bonds_angstrom": {"Ge15–O243": 1.76, "Ge20–O243": 1.79}, "broken_bonds_angstrom": {"Ge15–Ge20": 3.22}}]}}, {"charge": "−1", "formation_energy_eV": {"HSE06": -1.05, "HISS": -0.91, "r²SCAN": -1.54}, "in_HSE06": {"net_spin_moment_mu_B": 1, "atoms": [{"atom": "O243", "bonds_angstrom": {"Ge10": 1.822, "Al159": 1.953, "Ge1": 1.968}, "bond_angles_degrees": [93.6, 105.4, 116.0], "iao_charge": -0.81}, {"atom": "Ge1", "bonds_angstrom": {"O111": 1.768, "O243": 1.968, "O108": 2.114, "Ge9": 2.535}, "bond_angles_degrees": [80.3, 88.3, 92.1, 108.7, 127.2, 162.4], "iao_charge": 0.87, "iao_charge_in_the_clean_stack": 0.87}, {"atom": "Ge10", "bonds_angstrom": {"O243": 1.822, "Ge19": 2.457, "Ge4": 2.489, "Ge18": 2.518}, "bond_angles_degrees": [85.8, 99.1, 109.7, 114.7, 117.3, 131.7], "iao_charge": 0.41, "iao_charge_in_the_clean_stack": -0.06}], "new_bonds_angstrom": {"Ge1–O243": 1.97, "Ge10–O243": 1.82, "O111–Al191": 1.96, "Al159–O243": 1.95}, "broken_bonds_angstrom": {"Ge1–Ge10": 3.02}, "largest_move_of_a_host_atom_angstrom": {"within 5 Å": 0.65, "beyond": 0.31}, "hirshfeld_spins": {"Ge1": 0.36, "Ge9": 0.14, "O108": 0.07, "O243": 0.06}, "hyperfine_couplings_MHz": [{"atom": "Ge1", "isotope": "Ge-73", "isotropic": -305.5, "principal_values": [-340.0, -289.2, -287.4]}, {"atom": "O108", "isotope": "O-17", "isotropic": -66.0, "principal_values": [-88.6, -55.2, -54.3]}, {"atom": "Ge9", "isotope": "Ge-73", "isotropic": -69.8, "principal_values": [-86.0, -62.1, -61.3]}, {"atom": "O243", "isotope": "O-17", "isotropic": -10.7, "principal_values": [-32.3, 0.0, 0.3]}], "included_correction_for_periodic_images_eV": 0.04, "near_atoms_angstrom": {"Ge1": [-0.76, 0.33, -1.17], "O243": [-1.17, -1.44, -0.4], "Ge10": [0.36, -1.98, 0.43], "Ge18": [1.61, -0.26, 1.78], "Ge9": [-2.53, 1.32, 0.35], "O111": [-1.02, -0.59, -2.65], "O108": [0.2, 1.9, -2.21], "Ge2": [1.57, 2.55, -1.19], "Ge13": [3.02, 1.15, 0.3], "Ge17": [-1.08, 2.59, 1.88], "Al159": [-1.54, -2.24, -2.14], "Ge26": [0.29, 1.16, 3.29], "Ge4": [2.18, -2.67, -1.12], "Ge19": [-1.11, -3.28, 1.9], "Ge12": [0.27, 4.0, 0.35], "O110": [3.42, -1.46, -1.61], "O173": [-0.41, -3.51, -1.99]}}, "change of HSE06's formation energy in a cell of twice the area, eV": 0.19, "higher_forms_without_the_electronic_search": {"r²SCAN": [{"eV_higher": 1.28, "net_spin_moment_mu_B": 1, "new_bonds_angstrom": {"Ge10–O243": 1.84, "Ge15–O243": 1.83}}]}}, {"charge": "−2", "formation_energy_eV": {"HSE06": -0.49, "HISS": -0.1, "r²SCAN": -1.19}, "in_HSE06": {"net_spin_moment_mu_B": 0, "atoms": [{"atom": "O243", "bonds_angstrom": {"Ge10": 1.809, "Al159": 1.886, "Ge1": 2.094}, "bond_angles_degrees": [92.1, 93.5, 117.1], "iao_charge": -0.83}, {"atom": "Ge1", "bonds_angstrom": {"O111": 1.806, "O243": 2.094, "O108": 2.201, "Ge9": 2.603}, "bond_angles_degrees": [78.0, 80.6, 93.1, 101.8, 112.4, 170.9], "iao_charge": 0.64, "iao_charge_in_the_clean_stack": 0.87}, {"atom": "Ge10", "bonds_angstrom": {"O243": 1.809, "Ge19": 2.455, "Ge4": 2.489, "Ge18": 2.521}, "bond_angles_degrees": [83.7, 98.2, 109.9, 115.7, 119.6, 131.7], "iao_charge": 0.42, "iao_charge_in_the_clean_stack": -0.06}], "new_bonds_angstrom": {"Ge1–O243": 2.09, "Ge10–O243": 1.81, "O111–Al191": 1.92, "Al159–O243": 1.89}, "broken_bonds_angstrom": {"Ge1–Ge10": 2.85}, "largest_move_of_a_host_atom_angstrom": {"within 5 Å": 0.67, "beyond": 0.33}, "included_correction_for_periodic_images_eV": 0.2, "near_atoms_angstrom": {"Ge1": [-0.45, 0.25, -1.14], "O243": [-1.22, -1.54, -0.37], "Ge10": [0.33, -1.99, 0.43], "Ge18": [1.6, -0.27, 1.77], "Ge9": [-2.44, 1.21, 0.23], "O111": [-0.99, -0.61, -2.64], "O108": [0.22, 2.02, -2.26], "Ge13": [3.0, 1.16, 0.29], "Ge2": [1.59, 2.58, -1.21], "Ge17": [-1.12, 2.55, 1.85], "Al159": [-1.54, -2.23, -2.09], "Ge26": [0.28, 1.16, 3.27], "Ge4": [2.17, -2.68, -1.1], "Ge19": [-1.12, -3.29, 1.92], "Ge12": [0.26, 3.98, 0.36], "O110": [3.41, -1.48, -1.6], "O173": [-0.42, -3.51, -2.03]}}, "change of HSE06's formation energy in a cell of twice the area, eV": 0.14, "higher_forms_without_the_electronic_search": {"r²SCAN": [{"eV_higher": 1.32, "net_spin_moment_mu_B": 0, "new_bonds_angstrom": {"Ge10–O243": 1.84, "Ge15–O243": 1.92}, "broken_bonds_angstrom": {"Ge1–Ge10": 2.86}}]}}], "to_add_to_HSE06's_formation_energies_eV": {"with O from amorphous Al₂O₃ that is in equilibrium with the element Al": 5.0}, "charges_tried_and_not_held": {"HSE06": {"+1": "a hole lay in the stack's own filled states, wholly or in part"}, "r²SCAN": {"+1": "a hole lay in the stack's own filled states, wholly or in part"}}, "agreement_of_the_functionals": {"formation_energies_of_one_sign": "3 of 3"}, "run_times": ["r²SCAN relaxation in our DFT code (242 atoms): 102 s on 16 vCPUs (AMD EPYC).", "search of the defect's forms with the learned potential PET-MAD, 2 runs (243 atoms): 323 to 399 s each on 16 vCPUs (AMD EPYC).", "r²SCAN single point with a search for lower states in our DFT code (242 atoms): 150 s on 16 vCPUs (AMD EPYC).", "r²SCAN rough single points on the proposed forms in our DFT code, 5 runs (243 atoms): 215 to 576 s each on 16 vCPUs (AMD EPYC 9755, Intel Xeon).", "r²SCAN relaxation in our DFT code, 25 runs (242 to 243 atoms): 12 to 28 s each on one H100.", "relaxations with a learned potential, and not DFT, 6 runs (243 atoms): 7 to 21 s each on one shared H100.", "r²SCAN single point with a search for lower states in our DFT code, 3 runs (243 atoms): 13 to 26 s each on one H100.", "HSE06 relaxation in our DFT code (242 atoms): 231 s on 32 vCPUs (AMD EPYC).", "HSE06 single point with a search for lower states in our DFT code, 6 runs (242 to 243 atoms): 47 to 75 s each on one H100.", "HSE06 relaxation in our DFT code, 8 runs (243 to 485 atoms): 18 to 92 s each on one H100.", "HISS single point with a search for lower states in our DFT code, 3 runs (243 atoms): 63 to 86 s each on one H100.", "HISS single point with a search for lower states in our DFT code (242 atoms): 83 s on one H200.", "TASK single point with a search for lower states in our DFT code, 3 runs (243 atoms): 14 to 23 s each on one H100.", "TASK single point with a search for lower states in our DFT code (242 atoms): 160 s on 16 vCPUs (AMD EPYC)."]}